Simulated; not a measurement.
{"formula": "Mg2TeSe", "space_group": "R-3m", "property": "refractive index and optical absorption", "method": {"name": "r²SCAN by independent particles, moved to HSE06's gap, without excitons, local fields, phonons or spin–orbit coupling", "program": "dft", "known_error": "In our tests on 54 crystals with direct gaps over 1.2 eV, it missed the refractive index measured below the gap by 3% on average, while Abbe numbers were about a quarter too high, and absorption near the edge was often only half the measured."}, "notes": ["If p, d or f levels of Te form a band edge, spin–orbit coupling mixes them, which can brighten a weak or forbidden transition, though not one that parity forbids, and can shrink the spread between polarisations.", "The onsets share the error of HSE06's gap. In our tests on 150 semiconductors to which it gave 1 to 4 eV, HSE06 missed the measured gap by 0.3 eV on average, and was up to about 1 eV too narrow in ionic ones.", "Coordinates of k are in the reciprocal axes of the conventional cell.", "The remaining notes are on the crystal's structure and ground state.", "With spin–orbit coupling a gap in r²SCAN is usually too narrow, so it needn't be nearer the real one than the gap without."], "caution": "Some of these results are doubtful; see the notes after them.", "values": {"refractive_index_at_long_wavelengths": 2.62, "electronic_permittivity": 6.85, "refractive_index_at_589_nm": 2.84, "refractive_index_at_589_nm_by_polarisation": {"across c": 2.86, "along c": 2.8}, "birefringence_at_long_wavelengths": 0.015, "birefringence_at_589_nm": 0.067, "abbe_number": null, "onset_of_direct_absorption_at_1_per_μm_eV": 2.32, "onset_above_band_gap_eV": 1.15, "onset_of_direct_absorption_at_10_per_μm_eV": 3.71, "direct_absorption_at_589_nm_per_μm": 0.094, "efficiency_of_an_ideal_solar_cell_0.5_μm_thick_by_direct_absorption_percent": 6.9}, "structure": {"cell": {"a": 4.042, "c": 19.822}, "sites": [["Mg", "6c", 0, 0, 0.2445], ["Te", "3a", 0, 0, 0], ["Se", "3b", 0, 0, 0.5]], "relaxed_in": "r²SCAN", "starting_structure": "a calculated one from the Alexandria database"}, "ground_state": {"method": "r²SCAN", "program": "dft", "energy_above_hull_meV_per_atom": 76, "magnetic_order": "none"}, "notes_on_the_results": {"notes": ["Every transition is moved up by 0.14 eV, which makes the least direct gap 2.10 eV, as in HSE06. The band gap in HSE06 is 1.17 eV, and without phonons nothing is absorbed between the two.", "The transition across r²SCAN's least direct gap, at the zone-boundary point k = (0, 0.5, 1), is weak: its Kane energy 2|p|²/m is 0.38 eV, as a mean over polarisations (0.57 across c and 0.00 along c). The first transition at that point whose mean Kane energy is 1 eV or more lies 1.52 eV higher.", "Some polarisation reaches 1 per μm at 2.25 eV, and at 2.86 eV all of them do, a spread of 0.60 eV. By axis, it is first reached at 2.25 eV across c and 2.86 eV along c.", "Up to 9 eV, the mean ε₂, smoothed by 0.1 eV, has peaks of 18 at 5.3 eV and 13 at 6.5 eV.", "Light of 589 nm lies above the direct gap, so the index there is the real part of a complex one, which we haven't tested and which can change fast with the wavelength. The mean index rises by 0.1612 from 656 to 486 nm, for an Abbe number of 11.4, which doesn't count, since the crystal absorbs at or near those wavelengths.", "Sunlight (AM1.5G) offers 41.3 mA/cm² above the band gap of 1.17 eV, of which a film 500 nm thick on a mirror, with no reflection at its front, absorbs 8.9 by direct transitions. With only the radiative loss of a perfect absorber with that gap, a film's efficiency would be 6.9%. With so indirect a gap a real film also absorbs with a phonon's help, as silicon does, and could be far more efficient.", "Spin–orbit coupling, which is left out, narrows the least direct gap by 0.25 eV, and may move the onsets by as much. The absorption at 589 nm could then be much stronger. A solar cell's efficiency could be far from this one.", "The remaining notes are on the crystal's structure and ground state.", "Another structure of this formula, one from Alexandria in space group I-42d, lies 62 meV per atom below the crystal.", "Without spin–orbit coupling, a narrow gap in r²SCAN of a compound of Sb, Te, Hg or Tl can be too wide as well as too narrow."]}, "run_times": {"this_property": ["HSE06 single point with band energies (4 atoms, 196 k-points, bands at 1 k-point): 11 s on 16 vCPUs (AMD EPYC).", "r²SCAN single point with independent-particle optics (4 atoms, 196 k-points, 45 bands, k·p interpolation between the k-points): 19 s on 4 vCPUs (AMD EPYC).", "r²SCAN single point with independent-particle optics (4 atoms, 196 k-points, 1 k-point for the optics, 8 empty bands): 7 s on 4 vCPUs (AMD EPYC).", "Together these used 4.7 vCPU-minutes."]}}